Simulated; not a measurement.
{"formula": "SnNb2O6", "space_group": "R3", "property": "refractive index and optical absorption", "method": {"name": "r²SCAN by independent particles, moved to HSE06's gap, without excitons, local fields, phonons or spin–orbit coupling", "program": "dft", "known_error": "In our tests on 54 crystals with direct gaps over 1.2 eV, it missed the refractive index measured below the gap by 3% on average, while Abbe numbers were about a quarter too high, and absorption near the edge was often only half the measured."}, "notes": ["The onsets share the error of HSE06's gap. In our tests on 25 oxides of early transition metals to which it gave 2 to 4 eV, HSE06 missed the measured gap, mostly an edge of absorption, by 0.4 eV on average, and was usually too wide.", "Coordinates of k are in the reciprocal axes of the conventional cell.", "The remaining notes are on the crystal's structure and ground state.", "The gap in r²SCAN is typically 20 to 30% too narrow, by our tests."], "caution": "Some of these results are doubtful; see the notes after them.", "values": {"refractive_index_at_long_wavelengths": 2.29, "electronic_permittivity": 5.23, "refractive_index_at_589_nm": 2.38, "refractive_index_at_589_nm_by_polarisation": {"across c": 2.36, "along c": 2.42}, "birefringence_at_long_wavelengths": 0.055, "birefringence_at_589_nm": 0.055, "abbe_number": 18, "onset_of_direct_absorption_at_1_per_μm_eV": 3.27, "onset_above_band_gap_eV": 0.04, "onset_of_direct_absorption_at_10_per_μm_eV": 4.07, "direct_absorption_at_589_nm_per_μm": 0, "efficiency_of_an_ideal_solar_cell_0.5_μm_thick_by_direct_absorption_percent": 1.5}, "structure": {"cell": {"a": 10.56, "c": 11.664}, "sites": [["Sn", "3a", 0, 0, 0], ["Sn", "3a", 0, 0, 0.2713], ["Sn", "3a", 0, 0, 0.6055], ["Nb", "9b", 0.0043, 0.6559, 0.8281], ["Nb", "9b", 0.0184, 0.3386, 0.1247], ["O", "9b", 0.021, 0.5101, 0.4444], ["O", "9b", 0.0517, 0.3803, 0.9737], ["O", "9b", 0.0519, 0.676, 0.9789], ["O", "9b", 0.0891, 0.1781, 0.1266], ["O", "9b", 0.1793, 0.3599, 0.5034], ["O", "9b", 0.1987, 0.0998, 0.5029]], "relaxed_in": "r²SCAN", "starting_structure": "a guess, made by putting other elements into another crystal's structure, and relaxing or resizing it with learned potentials"}, "ground_state": {"method": "r²SCAN", "program": "dft", "energy_above_hull_meV_per_atom": 29, "magnetic_order": "none"}, "notes_on_the_results": {"notes": ["Every transition is moved up by 0.73 eV, which makes the least direct gap 3.27 eV, as in HSE06. The band gap in HSE06 is 3.23 eV, and without phonons nothing is absorbed between the two.", "The transition across r²SCAN's least direct gap, at a point near k = (0.25, 0.5, 0.5), is weak: its Kane energy 2|p|²/m is 0.04 eV, as a mean over polarisations (0.05 across c and 0.00 along c). The first transition at that point whose mean Kane energy is 1 eV or more lies 1.72 eV higher.", "Some polarisation reaches 1 per μm at 3.27 eV, but from 3.46 to 3.67 eV none does, and only at 3.73 eV do they all. By axis, it is first reached at 3.27 eV across c and 3.73 eV along c. In between, the strongest absorption falls back to 0.06 per μm, at 3.54 eV.", "Up to 10 eV, the mean ε₂, smoothed by 0.1 eV, has peaks of 8.7 at 5.6 eV and 9.0 at 6.7 eV.", "A weaker band lies below the main absorption, and the onset at 1 per μm may be either's.", "The remaining notes are on the crystal's structure and ground state.", "The crystal lies 29 meV per atom above another structure of this formula, a measured one (COD 9004194) in space group C2/c."]}, "run_times": {"this_property": ["HSE06 single point with band energies (27 atoms, 32 k-points, bands at 2 k-points): 71 s on 16 vCPUs (AMD EPYC).", "r²SCAN single point with independent-particle optics (27 atoms, 54 k-points, 225 bands, k·p interpolation between the k-points): 1.9 min on 4 vCPUs (AMD EPYC).", "r²SCAN single point with independent-particle optics (27 atoms, 54 k-points, 1 k-point for the optics, 73 empty bands): 57 s on 4 vCPUs (AMD EPYC).", "Together these used 31 vCPU-minutes."]}}